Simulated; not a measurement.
{"formula": "Ba0.369Ca0.631O", "space_group": "Fm-3m", "property": "random alloy", "of": {"alloy": "Ba1-xCaxO", "x": 0.631}, "method": {"name": "r²SCAN on a special quasirandom cell of 130 atoms, at 0 K and without the entropy of mixing; the gap is HSE06's without spin–orbit coupling, self-consistent on one k-point, plus what a dense mesh adds in the end members, and with degenerate band edges averaged", "program": "The DFT code, and icet 4.0 for the arrangement", "known_error": "In our tests on four oxides of alkali or alkaline-earth metals to which it gave over 4 eV, HSE06 was 1.0 to 1.7 eV narrower than the measured band gap."}, "notes": ["The gap with spin–orbit coupling is HSE06's, less the 0.02 eV that the coupling takes from the end members' gaps in r²SCAN, in proportion.", "That figure is of the gap at X, which is 3.32 eV in BaO and 5.73 in CaO.", "The distances are means over each shared site's 6 nearest atoms.", "The formation energy is relative to bcc Ba, fcc Ca and O₂ molecules.", "Our list of phases has no other structure of this formula, so none was compared.", "In hindsight, the tests on four oxides probably overstate HSE06's error by about a fifth, since for Li₂O and CaO they set its indirect gap against a measured one that is probably direct. With its direct gaps for those two, HSE06 is about 0.8 to 1.35 eV too narrow."], "caution": "Some of these results are doubtful; see the notes after them.", "values": {"band_gap_eV": 4.13, "band_gap_with_spin_orbit_eV": 4.11, "gap_type": null, "bowing_at_this_x_eV": null, "end_members_gaps_in_this_structure_eV": {"BaO": 3.32, "CaO": 5.31}, "mixing_energy_meV_per_atom": 104.1, "interaction_parameter_eV_per_shared_site": 0.894, "formation_energy_eV_per_atom": -2.945, "density_g_per_cm3": 4.6, "volume_Å3_per_atom": 16.59, "volume_above_vegards_law_percent": 1.8, "mean_nearest_neighbour_distances_Å": {"Ba–O": 2.68, "Ca–O": 2.49}}, "structure": {"cell": {"a": 5.101}, "sites": [[{"Ba": 0.369, "Ca": 0.631}, "4a", 0, 0, 0], ["O", "4b", 0.5, 0.5, 0.5]], "relaxed_in": "r²SCAN", "starting_structure": "one between the relaxed BaO and CaO, both begun in the structure of BaO, which is a measured one from the Crystallography Open Database"}, "ground_state": {"method": "r²SCAN", "program": "dft", "energy_above_hull_meV_per_atom": 104}, "notes_on_the_results": {"notes": ["The valence top has only 14% of its weight at X, unlike an end member's, so the gap counts as neither direct nor indirect. It may be narrower in a larger cell.", "The bowing has no value, since a band edge is unlike the end members'. Taken as they stand, the gaps would give 3.04 eV.", "The structure is the supercell's average, in BaO's symmetry, and the atoms lie up to 0.51 Å from its sites. A learned potential took the relaxation's first steps, and DFT finished it."]}, "run_times": {"this_property": ["The learned potential PET-MAD, first guess at the structure, which DFT may not use, 2 runs (2 atoms): 9 to 11 s each on 4 vCPUs (AMD EPYC).", "r²SCAN single point, 6 runs (2 atoms): from 4 s (6×6×6 k-mesh, spin-polarised) to 7 s (520 k-points) on 4 vCPUs, summing to 30 s.", "r²SCAN relaxation, 2 runs (2 atoms, 4 steps): 5 s (6×6×6 k-mesh) and 5 s (7×7×7 k-mesh) on 4 vCPUs.", "r²SCAN relaxation (130 atoms, 2×2×2 k-mesh, 5 steps): 2.7 min on 16 vCPUs (AMD EPYC).", "r²SCAN single point with band energies, 7 runs (2 atoms): from 4 s (6×6×6 k-mesh, bands at 17 k-points) to 5 s (7×7×7 k-mesh, bands at 73 k-points) on 4 vCPUs, summing to 30 s.", "r²SCAN single point with band energies (130 atoms, 1 k-point, bands at 4 k-points): 37 s on 16 vCPUs (AMD EPYC).", "The learned potential PET-MAD, relaxations of the shaken end members, with the choice of their supercell (130 atoms): 63 s on 4 vCPUs (AMD EPYC).", "HSE06 single point with band energies, 4 runs (2 atoms, bands at 2 k-points): from 6 s (6×6×6 k-mesh) to 8 s (65 k-points) on 16 vCPUs (AMD EPYC), summing to 26 s.", "icet and the learned potential PET-MAD, search for a special quasirandom structure, and its relaxation to start DFT from (130 atoms): 2.2 min on 4 vCPUs (AMD EPYC).", "r²SCAN+SOC single point with band energies, 2 runs (2 atoms, 65 k-points, bands at 2 k-points): 6 s each on 4 vCPUs (AMD EPYC).", "HSE06 single point with unfolded bands (130 atoms, 1 k-point, bands at 2 k-points): 16 min on 32 vCPUs (AMD EPYC).", "Together these used 9.7 vCPU-hours.", "Its runs, timed or not, include those on its pure end members."]}}